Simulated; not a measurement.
{"formula": "SrNi2(PO4)2·2H2O", "space_group": "C2/m", "property": "orbital make-up of the electronic states", "method": {"name": "r²SCAN+U (U = 2.4 eV on Ni), with Löwdin's projections of the states", "program": "our DFT code", "known_error": "In our tests on eleven compounds of Cr to Ni, VASP's U, which acts on other orbitals than our DFT code's, gave the d states 1 to 9 points more of the valence edge, in one made the lowest empty state another band's, and moved the d states' centre up by up to 0.4 eV and the anion's p down by up to 0.6 in the five where those were compared, while another choice of orbitals often changes a share by 10 to 60% of itself."}, "notes": ["Our DFT code projects the states on free atoms' orbitals, made orthogonal by Löwdin's method, and our own script averages over energy, so counts and shares are approximate.", "A shell's centre is the mean energy of the middle 80% of its filled states, over all its element's atoms, and its marks are the means around their 10% and 90% points. Its count includes its share of the bonds, so a formally empty shell has one too.", "What a shell has below the lowest energy that is counted, as in the 2s bands of N, O and F, is left out, so its count can be short.", "Energies are from the valence-band top, and states are counted down to −12 eV. A shell may have gaps between its marks, so its centre is a mean and needn't be a level. Weight in a distant band can pull a mark far out, and the centre too.", "The U lowers the filled states of the shell that it acts on and raises the empty ones, so these figures depend on its size.", "The shares of the highest filled and the lowest empty state are means over any states that are degenerate with them. Those within 0.3 eV can differ, since a flatter band nearby can outweigh that state.", "The rest of the states lies in shells that aren't named, such as most elements' outer s, or in no orbital, as between the atoms. Most metals' empty p shells aren't projected on, so their neighbours' counts and shares take in part of that weight.", "The empty d shell of Sr is projected on for the shares, and not for the counts.", "The d shell of Sr is wide enough to take in part of the neighbours' states, so its weight in the filled states can be too high.", "The remaining notes are on the crystal's structure and ground state.", "In our tests on oxides of divalent Mn or Ni, the gap in r²SCAN with a U was mostly too narrow, by up to 1.8 eV.", "r²SCAN+U can choose the wrong magnetic order, or give one to a crystal that really has none."], "structure": {"cell": {"a": 8.923, "b": 6.009, "c": 7.401, "beta": 114.22}, "sites": [["Sr", "2a", 0, 0, 0], ["Ni", "4f", 0.25, 0.25, 0.5], ["H", "4i", 0.0753, 0, 0.6351], ["H", "4i", 0.2544, 0, 0.7907], ["P", "4i", 0.4127, 0, 0.2227], ["O", "4i", 0.1852, 0, 0.6393], ["O", "4i", 0.2969, 0, 0.0036], ["O", "4i", 0.2978, 0, 0.3367], ["O", "8j", 0.0203, 0.2879, 0.2747]], "relaxed_in": "r²SCAN+U (U = 2.4 eV on Ni)", "starting_structure": "a measured one from the Crystallography Open Database"}, "values": {"filled_shells": {"Ni 3d": {"electrons_per_atom": 8.2, "centre_eV": -2.5, "lower_mark_eV": -5.4, "upper_mark_eV": -0.9}, "H 1s": {"electrons_per_atom": 0.4, "centre_eV": -8.24, "lower_mark_eV": -9.2, "upper_mark_eV": -5.3}, "P 3p": {"electrons_per_atom": 1.0, "centre_eV": -5.21, "lower_mark_eV": -6.7, "upper_mark_eV": -2.7}, "O 2p": {"electrons_per_atom": 5.1, "centre_eV": -3.49, "lower_mark_eV": -7.5, "upper_mark_eV": -0.8}}, "shares_within_0.3_eV_of_the_valence_band_top_percent": {"O 2p": 78, "Ni 3d": 19, "Sr 4d": 1, "the rest": 2}, "shares_within_0.3_eV_of_the_conduction_band_bottom_percent": {"Ni 3d": 85, "O 2p": 9, "P 3p": 1, "the rest": 4}, "shares_of_the_highest_filled_state_percent": {"O 2p": 78, "Ni 3d": 20, "the rest": 1}, "shares_of_the_lowest_empty_state_percent": {"Ni 3d": 85, "O 2p": 7, "P 3p": 1, "the rest": 6}}, "ground_state": {"method": "r²SCAN+U", "program": "our DFT code", "energy_above_hull_meV_per_atom": 0, "magnetic_order": "antiferromagnetic"}, "run_times": {"this_property": ["Our DFT code, r²SCAN+U single point with density of states, 2 runs (38 atoms, 48 k-points, 504-point k-mesh for the density of states, spin-polarised): 2.1 to 2.4 min each on 16 vCPUs (AMD EPYC).", "Of these, the runs added for the analysis of the shells (methods run: r²SCAN+U) used 34 vCPU-minutes.", "Of these, the runs added for the analysis of the band edges (methods run: r²SCAN+U) used 38 vCPU-minutes.", "A calculation may also rest on runs that weren't added for it."]}}